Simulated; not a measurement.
{"formula": "LaAu2Si2", "space_group": "I4/mmm", "property": "surface energy and work function", "of": {"face": "(1 0 1)", "terminations": ["Au, with Si at 0.54 Å beneath it as cut", "La, with Au at 1.00 Å beneath it as cut"]}, "method": {"name": "r²SCAN on a slab", "program": "dft", "known_error": "In our r²SCAN tests, work functions were 0.2 eV too low on average and up to 0.7 (37 faces of 16 crystals), and five elements' mean surface energies within 21% of measurement; compounds' are untested."}, "notes": ["The surface stress is rough: in our test on one face of a metal, it went from 0.8 to 1.9 N/m with the mesh and the thickness.", "The cut breaks 16.4 La–Au (3.37 Å), 16.4 La–Si (3.31 Å), 8.2 Au–Au (3.09 Å) and 8.2 Au–Si (2.58 Å) bonds per nm², for the two new faces together.", "The slab's two sides differ, so its energy and stress are their means, and any pair of numbers is in the order of the terminations.", "The slab is bare and stoichiometric. A learned potential (PET-OMat) chose its cut and starting positions, from which r²SCAN relaxed it, with its middle held. A reconstruction may have been missed, and no other thickness was tried.", "The values leave out spin–orbit coupling."], "structure": {"cell": {"a": 4.374, "c": 10.238}, "sites": [["La", "2a", 0, 0, 0], ["Au", "4d", 0, 0.5, 0.25], ["Si", "4e", 0, 0, 0.3844]], "relaxed_in": "r²SCAN", "starting_structure": "a measured one from the Crystallography Open Database", "slab": {"atoms": 20, "thickness_A": 16.1, "surface_cell": {"a": 4.37, "b": 5.98, "gamma": 111.4}}}, "values": {"mean_surface_energy_J_per_m2": 1.2, "work_function_eV": [4.81, 2.15], "mean_tensile_surface_stress_averaged_over_directions_N_per_m": 1.7, "outer_atoms_move_out_from_slab_middle_A": [{"Au": -0.23}, {"La": -0.27}]}, "ground_state": {"method": "r²SCAN", "program": "dft", "energy_above_hull_meV_per_atom": 0, "magnetic_order": "none"}, "notes_on_the_results": {"notes": ["Another cut of this face gives 1.13 J/m²."]}, "run_times": {"this_property": ["The learned potential PET-OMat, first guess at the structure, which DFT may not use (5 atoms): 7 s on 4 vCPUs (AMD EPYC).", "The learned potential PET-OMat, screening and relaxations of candidate slabs, 3 runs (at most 112 atoms): from 26 s (1 face) to 99 s (12 faces) on 16 vCPUs, summing to 2.8 min.", "r²SCAN relaxation in a fixed cell, 6 runs (cell with vacuum): from 19 s (15 atoms, 81 k-points, 6 steps) to 1.8 min (40 atoms, 36 k-points, 6 steps) on 16 vCPUs (AMD EPYC), summing to 6.4 min.", "r²SCAN single point, 8 runs: from 22 s (10 atoms, 1,053 k-points) to 72 s (30 atoms, 91 k-points, cell with vacuum) on 16 vCPUs (AMD EPYC), summing to 5.5 min.", "r²SCAN single point, 4 runs: from 13 s (5 atoms, 13×13×13 k-mesh) to 62 s (5 atoms, 2,275 k-points) on 4 vCPUs (AMD EPYC), summing to 2.6 min.", "Together these used 4.1 vCPU-hours.", "These runs were for 6 cuts of its faces together."]}}